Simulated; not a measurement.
{"formula": "Hf2TiNiPd3As4", "space_group": "Pm", "property": "Bader charges", "method": {"name": "r²SCAN, with Bader's analysis of the density", "program": "our DFT code", "known_error": "In our tests on over 100 crystals, our DFT code's and VASP's mean charges of an element differed by 0.01 e in the median, and by about 0.3 e at most, in perchlorates, where our DFT code's match a calculation with all the electrons."}, "notes": ["Sites are numbered by element in the order of the structure's list, and are given only where an element's atoms differ by 0.05 e or more.", "A Bader charge is not an oxidation state: in a salt it's usually smaller, and in an alloy it also counts how the atoms share the space.", "Our own script averages the atoms' charges, and gives any maximum of the density on a bond between two like atoms of a non-metal or metalloid to those atoms.", "Electrons between the atoms, as in an electride, count as an atom's unless the density has a maximum there.", "The values leave out spin–orbit coupling."], "values": {"mean_charges_e": {"Hf": 1.73, "Ti": 1.44, "Ni": -0.16, "Pd": -0.45, "As": -0.85}, "charges_of_unlike_sites_e": {"Hf1": 1.68, "Hf2": 1.78, "Pd1": -0.45, "Pd2": -0.38, "Pd3": -0.53, "As1": -0.53, "As2": -0.9, "As3": -1.02, "As4": -0.94}, "mean_basin_volumes_Å3": {"Hf": 13.6, "Ti": 10.4, "Ni": 13.2, "Pd": 18.0, "As": 20.4}}, "structure": {"cell": {"a": 6.435, "b": 3.811, "c": 7.608, "beta": 91.93}, "sites": [["Hf", "1a", 0, 0, 0], ["Hf", "1b", 0.0799, 0.5, 0.3768], ["Ti", "1a", 0.5046, 0, 0.8792], ["Ni", "1b", 0.6936, 0.5, 0.1266], ["Pd", "1a", 0.397, 0, 0.2611], ["Pd", "1a", 0.8984, 0, 0.6204], ["Pd", "1b", 0.1763, 0.5, 0.7487], ["As", "1a", 0.3283, 0, 0.5767], ["As", "1a", 0.7876, 0, 0.3005], ["As", "1b", 0.3059, 0.5, 0.0611], ["As", "1b", 0.7625, 0.5, 0.8181]], "relaxed_in": "r²SCAN", "starting_structure": "a calculated one from the Open Quantum Materials Database"}, "ground_state": {"method": "r²SCAN", "program": "our DFT code", "energy_above_hull_meV_per_atom": 15, "magnetic_order": "none"}, "run_times": {"this_property": ["Our DFT code, r²SCAN single point with Bader charges (11 atoms, 480 k-points): 34 s on 16 vCPUs (AMD EPYC)."]}}